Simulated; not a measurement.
{"formula": "VRh8Pt2", "space_group": "P-1", "property": "orbital make-up of the electronic states", "method": {"name": "r²SCAN, with Löwdin's projections of the states", "program": "our DFT code", "known_error": "In our tests on 61 crystals, our DFT code and VASP agreed within 0.05 eV on a centre and 1 point on a share nine times in ten, but another choice of orbitals often changes a share by 10 to 60% of itself, and typically moves a centre by 0.1 eV, or by 0.3 for an early metal's d and 0.7 for a metal's p."}, "notes": ["Our DFT code projects the states on free atoms' orbitals, made orthogonal by Löwdin's method, and our own script averages over energy, so counts and shares are approximate.", "A shell's centre is the mean energy of the middle 80% of its filled states, over all its element's atoms, and its marks are the means around their 10% and 90% points. Its count includes its share of the bonds, so a formally empty shell has one too.", "Energies are from the Fermi level, and states are counted down to −12 eV, or −17 for V 3d. A shell may have gaps between its marks, so its centre is a mean and needn't be a level. Weight in a distant band can pull a mark far out, and the centre too.", "Densities of states are of both spins, and are converged to about 5%, except beside narrow peaks and in dips. Those at the Fermi level are averaged over about 0.1 eV, so beside a steep edge they take in its tail.", "The rest of the states lies in shells that aren't named, such as most elements' outer s, or in no orbital, as between the atoms. Most metals' empty p shells aren't projected on, so their neighbours' counts and shares take in part of that weight.", "These states are calculated without spin–orbit coupling, which would split Pt 5d."], "values": {"filled_shells": {"V 3d": {"electrons_per_atom": 3.7, "centre_eV": -2.31, "lower_mark_eV": -5.2, "upper_mark_eV": -0.4}, "Rh 4d": {"electrons_per_atom": 8.2, "centre_eV": -3.03, "lower_mark_eV": -5.6, "upper_mark_eV": -0.7}, "Pt 5d": {"electrons_per_atom": 8.8, "centre_eV": -4.14, "lower_mark_eV": -6.0, "upper_mark_eV": -1.2}}, "states_at_the_fermi_level_per_eV_per_atom": 1.25, "mean_states_per_eV_per_atom_in_ranges_from_the_fermi_level": {"−1.5 to 0 eV": 1.2, "−0.3 to 0 eV": 1.14, "0 to 0.3 eV": 1.34, "0 to 1.5 eV": 1.11}, "shares_at_the_fermi_level_percent": {"Rh 4d": 74, "Pt 5d": 12, "V 3d": 9, "the rest": 5}, "states_at_the_fermi_level_per_eV_per_atom_of_its_element": {"V 3d": 1.21, "Rh 4d": 1.28, "Pt 5d": 0.8}}, "structure": {"cell": {"a": 4.674, "b": 4.675, "c": 7.144, "alpha": 96.23, "beta": 90.05, "gamma": 99.5}, "sites": [["V", "1a", 0, 0, 0], ["Rh", "2i", 0.0903, 0.5461, 0.1795], ["Rh", "2i", 0.182, 0.0919, 0.3604], ["Rh", "2i", 0.2701, 0.6332, 0.547], ["Rh", "2i", 0.4537, 0.7296, 0.9111], ["Pt", "2i", 0.3584, 0.1794, 0.7331]], "relaxed_in": "r²SCAN", "starting_structure": "a calculated one from the Alexandria database"}, "ground_state": {"method": "r²SCAN", "program": "our DFT code", "energy_above_hull_meV_per_atom": 45, "magnetic_order": "none"}, "notes_on_the_results": {"notes": ["Within 1.5 eV of the Fermi level the density of states, per eV and atom and averaged over about 0.1 eV, is highest (1.40) at −1.30 eV. Within 1.5 eV of the Fermi level it is lowest (0.69) at the upper end of that range."]}, "run_times": {"this_property": ["Our DFT code, r²SCAN single point with density of states (11 atoms, 320 k-points, 1,960-point k-mesh for the density of states): 75 s on 16 vCPUs (AMD EPYC)."]}}